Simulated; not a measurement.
{"formula": "CuAsO4", "space_group": "C2/m", "property": "one free layer's structure and bands, and the energy to peel it off the crystal", "method": {"name": "r²SCAN+rVV10, with HSE06 for the gap that is marked so", "program": "dft", "known_error": "In our tests its exfoliation energies lay within the wide scatter of measurements for three crystals and 35% under the one measurement for a fourth, the gaps of 11 monolayers were on average a fifth narrower than tunnelling spectra give on a substrate (which itself narrows them), and the ionisation energies of three dichalcogenides were within 0.15 eV of the usual values on a substrate, so that with the narrow gaps their affinities came out 0.4 to 0.6 eV too large, while wide-gap BN's ionisation energy was 1.5 eV too small. Those tests were all without HSE06."}, "notes": ["Here k is in the reciprocal vectors of the layer's cell.", "The layer's values leave out spin–orbit coupling.", "The shortest contact between the crystal's layers is O–O.", "The layer was relaxed with about 14 Å of vacuum between its images, keeping its symmetry, and wasn't tested for distortions or unstable vibrations. Its cell is converged to about 0.3% by its stress, with any steps made between relaxations in fixed cells.", "The space group and the ground state are the bulk crystal's, as are the sizes of the errors in the later notes, though their warnings about the method hold for the layer too.", "The remaining notes are on the crystal's structure and ground state.", "In our tests on oxides and fluorides of Cu or Ag that is beyond divalent, the gap in r²SCAN+rVV10 was typically 45 to 65% narrower than HSE06's, which may itself be too wide."], "caution": "Some of these results are doubtful; see the notes after them.", "structure": {"free_layer": {"layer_group_in_its_standard_setting": "p2/m11", "cell": {"a": 2.71, "b": 5.597, "gamma": 90.0}, "columns": ["element", "x", "y", "height_Å"], "atoms": [["Cu", 0.0, 0.0, 0.0], ["As", 0.5, 0.5, 0.0], ["O", 0.0, 0.5758, -1.137], ["O", 0.5, 0.1812, -0.688], ["O", 0.5, 0.8188, 0.688], ["O", 0.0, 0.4242, 1.137]], "relaxed_in": "r²SCAN+rVV10"}, "bulk_crystal": {"cell": {"a": 9.308, "b": 2.714, "c": 5.533, "beta": 89.29}, "sites": [["Cu", "2a", 0, 0, 0], ["As", "2d", 0, 0.5, 0.5], ["O", "4i", 0.1202, 0, 0.5816], ["O", "4i", 0.4219, 0, 0.8221]], "relaxed_in": "r²SCAN+rVV10", "starting_structure": "a calculated one from the Alexandria database"}}, "values": {"exfoliation_energy_meV_per_Å2": 14.2, "exfoliation_energy_meV_per_atom": 36, "exfoliation_energy_from_a_better_stacking_meV_per_Å2": 21.9, "layer_band_gap_eV": 1.03, "layer_gap_is_direct": false, "layer_least_direct_gap_eV": 1.45, "layer_valence_top_at": "Γ", "layer_conduction_bottom_at": "a point near k = (0.29, 0.5)", "layer_band_gap_hse06_eV": 2.46, "layer_ionisation_energy_eV": 8.42, "layer_electron_affinity_eV": 7.39, "layer_magnetic_order": "none", "layer_thickness_between_outermost_nuclei_Å": 2.27, "layer_strain_when_freed_percent": {"least": -0.2, "greatest": 1.2}, "layer_spacing_in_the_crystal_Å": 4.65, "shortest_contact_between_layers_Å": 2.91}, "ground_state": {"method": "r²SCAN+rVV10", "program": "dft", "energy_above_hull_meV_per_atom": 129, "magnetic_order": "none"}, "notes_on_the_results": {"notes": ["By an estimate from runs of rigid layers, the crystal would gain 7.7 meV/Å² by sliding its layers to another stacking.", "Where the edges lie is less sure than the gap, since other valleys may come close.", "In HSE06, by the DFT code, at the same positions and without spin–orbit coupling, the layer's gap is 2.46 eV, indirect by 0.41 eV. The crystal's gap in HSE06 is 2.24 eV.", "The remaining notes are on the crystal's structure and ground state.", "Another structure of this formula, one built by analogy with a form of AuAsO₄, in space group C2/c, lies 50 meV per atom below the crystal."]}, "run_times": {"this_property": ["r²SCAN+rVV10 single point, 13 runs (6 atoms): from 9 s (36 k-points, cell with vacuum) to 18 s (576 k-points) on 4 vCPUs (AMD EPYC), summing to 3.2 min.", "r²SCAN+rVV10 single point (6 atoms, 576 k-points): 7 s on 16 vCPUs (AMD EPYC).", "r²SCAN+rVV10 relaxation in a fixed cell, 4 runs (6 atoms, 72 k-points, cell with vacuum): from 8 s (4 steps) to 9 s (5 steps) on 16 vCPUs (AMD EPYC), summing to 35 s.", "r²SCAN+rVV10 single point with band energies, 3 runs (6 atoms, 36 k-points, cell with vacuum): from 10 s (bands at 15 k-points) to 19 s (bands at 91 k-points) on 4 vCPUs (AMD EPYC), summing to 40 s.", "HSE06 single point with band energies, 2 runs (6 atoms, bands at 6 k-points): 12 s (240 k-points) and 19 s (72 k-points) on 16 vCPUs (AMD EPYC).", "Together these used 35 vCPU-minutes."]}}